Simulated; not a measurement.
{"formula": "MnNi", "space_group": "P4/mmm", "property": "relaxed structure and ground state", "method": {"name": "BLYP", "program": "dft", "in_general": "The crystal is relaxed with density functional theory in a plane-wave PAW code, using BLYP, a GGA functional, with spin. DFT starts from a learned potential's guess (PET-MAD or PET-OMat) where that lies near the starting structure, and from the starting structure too where the guess goes far. A few collinear magnetic orders are tried wherever a moment survives, and the relaxation keeps the starting symmetry unless such an order lowers it. All this is at 0 K, for perfectly ordered crystals, without zero-point energy, spin–orbit coupling, a Hubbard U or long-range dispersion forces."}, "structure": {"cell": {"a": 2.598, "c": 3.627}, "sites": [["Mn", "1a", 0, 0, 0], ["Ni", "1d", 0.5, 0.5, 0.5]], "relaxed_in": "BLYP", "starting_structure": "a calculated one from the Open Quantum Materials Database", "before_relaxation": {"space_group": "P4/mmm", "cell": {"a": 2.703, "c": 3.289}, "sites": [["Mn", "1a", 0, 0, 0], ["Ni", "1d", 0.5, 0.5, 0.5]]}}, "values": {"volume_Å3_per_atom": 12.24, "density_g_per_cm3": 7.71, "formation_energy_eV_per_atom": -0.163, "band_gap_eV": 0.0, "magnetic_order": "antiferromagnetic", "net_spin_moment_μB_per_formula_unit": 0.0, "largest_atomic_spin_moment_μB": 3.14}, "notes_on_the_results": {"notes": ["Relaxed MnNi: space group P4/mmm, 2 atoms in the primitive cell, 12.24 Å³ per atom, 7.71 g/cm³", "Neighbours: Mn has 8 Ni at 2.58 Å and 4 Mn at 2.60 Å [cuboctahedron]. Ni has 8 Mn at 2.58 Å and 4 Ni at 2.60 Å [cuboctahedron].", "DFT ends in this structure both from the starting structure and from a learned potential's guess.", "Formation energy: −0.163 eV per atom, from α-Mn (space group I-43m, taken as ferrimagnetic, unlike the real metal) and ferromagnetic fcc Ni (space group Fm-3m).", "Magnetism: antiferromagnetic, with no net moment. Spins are opposed in all of the Mn–Mn pairs at 2.60 Å and in none at 3.63 Å. The spins form alternating (110) layers, 1.8 Å apart. The moments within atomic spheres, whose radii are about 0.4 of each atom's shortest bond and so grow with it, are Mn ±3.14 μB.", "This is the lowest state found from 19 collinear starts. On one structure from earlier in the search, far from the final one, rougher runs with fewer k-points give the states these energies in meV per Mn, by the share of Mn–Mn pairs that are opposed: this order (all at 2.60 Å and half at 3.15 Å), −167; all at 2.60 Å and none at 3.15 Å, −124; all at 2.60 Å and all at 3.15 Å, −94; parallel, 0. With each relaxed and with the full k-points, this state lies 230 meV per Mn below parallel spins. The list leaves out further states, from +49 up.", "Band gap (BLYP): none, so it is a metal. Its electrons could fill whole bands, but these overlap the next by at least 1.36 eV. The density of states at the Fermi level, averaged over about 0.1 eV, is 0.28 per eV per atom."]}, "run_times": {"this_calculation": ["The learned potential PET-OMat, first guess at the structure, which DFT may not use (2 atoms): 12 s on 4 vCPUs (AMD EPYC).", "BLYP single point, 26 runs (spin-polarised): from 3 s (2 atoms, 320 k-points) to 8 s (8 atoms, 504 k-points, light settings) on 4 vCPUs (AMD EPYC), summing to 2.5 min.", "BLYP relaxation, 12 runs (spin-polarised): from 4 s (2 atoms, 1,296 k-points, 2 steps) to 28 s (4 atoms, 672 k-points, 10 steps) on 4 vCPUs (AMD EPYC), summing to 2.6 min.", "BLYP relaxation, 3 runs (4 atoms, spin-polarised): from 13 s (4,312 k-points, 4 steps) to 46 s (4,312 k-points, 5 steps) on 16 vCPUs, summing to 80 s.", "BLYP single point (2 atoms, 2,016 k-points, spin-polarised, light settings): 3 s on 4 vCPUs (AMD EPYC).", "BLYP single point with band energies (4 atoms, 4,312 k-points, bands at 378 k-points, spin-polarised): 15 s on 4 vCPUs (AMD EPYC).", "Together these used 44 vCPU-minutes."]}}